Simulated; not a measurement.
{"step": "Al(C2H5)3* + ZrI4* → Al(C2H5)3I* + ZrI3*", "face": "D0₂₃-ZrAl₃(110)", "about": "Part of a network of reactions for the thermal atomic layer deposition of ZrAl3 on itself. The slab was cut from the crystal at rev-vdW-DF2's lattice (a = 4.007, c = 17.296 Å), and is 8.6 Å thick, with its lowest 57% of atoms held and Al outermost. In rev-vdW-DF2 it had the lowest surface energy of 26 endings of 5 low-index faces that aren't polar, each in its smallest cell, at chemical potentials midway between those of the film's equilibria with its two neighbouring solids. In rev-vdW-DF2's tests of this slab with Cl, CO and an adatom, a finer k-mesh than the energies' moved an energy of adsorption by up to 0.03 eV (1.9%), a wider cell (where the site was the same) by 0.01 eV (0.7%), and more held layers by 0.05 eV (3.6%), where the percentages are of those energies' mean size. The film is taken to be this form of the crystal, though it may grow in another, or be amorphous.", "method": "Plane-wave PAW DFT in our DFT code. rev-vdW-DF2 made the structures and vibrations, from starts that learned potentials proposed, and r²SCAN+rVV10, optB88-vdW and RPBE are single points on those structures. optB88-vdW is close kin to rev-vdW-DF2, so their agreement shows little, and RPBE has no dispersion, so it binds large fragments too weakly. A star marks what is adsorbed. Each fragment is alone in its cell on a clean face, where a film that grows is crowded and rough. Energies are electronic, with no zero-point energy unless they say so. The slab is Al110Zr30, with its lowest 80 atoms held, in a cell of 2.45 nm² by 30 Å, with a dipole correction. Its k-mesh is 2×2 shifted for structures and 2×2 shifted for energies, which are extrapolated from a Gaussian smearing of 0.2 eV. Each energy had a search for lower electronic states. rev-vdW-DF2's also tested for a magnet, and the other methods have spin only where it found one. Wavenumbers are with the slab held still, so by the reduced mass the stretch of a bond to one of its atoms is too low, by up to about half where that atom is much the lighter. Reactants and products are each at their lowest found, and apart, from runs that aren't among those timed here. For a metal complex that any cycle doses, a whole silane, H2, O2, O3 and N2O, that is only among the forms in which it lands from the gas. Atoms count as bonded within 1.22 times the sum of their covalent radii plus 0.1 Å, and hollows of different stacking aren't told apart.", "search": "The learned potential PET-MAD began 108 scans and 240 guesses with the bonds half made, and refined the lowest, which it also tried at 72 other places. Another learned potential climbed from 32 copies of the lowest tops. DFT tried 2 of the lowest paths, and a lower one may exist. Moves between sites and conformers are taken to be faster than the step. One calculator jumped between all these structures, which is the likely cause of any warning on its trajectory's energy. This is a second and harder search, whose top is given in place of the first one's.", "known_errors": ["Against 15 barriers of small molecules on Ru, Rh, Ir and NiAl, derived from measurements (three are those of functionals that match molecular beams, one of them RPBE), the mean absolute error was 0.41 eV (46% of the mean size) in rev-vdW-DF2, 0.50 (55%) in r²SCAN+rVV10, 0.35 (39%) in optB88-vdW and 0.16 (18%) in RPBE. On average rev-vdW-DF2 put the 7 from the gas 0.56 eV (77%) too low, the 5 splittings on the surface 0.29 eV (31%) too low and the 3 recombinations 0.28 eV (22%) too high. In rev-vdW-DF2, 29 differences between them of over 0.2 eV (0.87 on average) were 58% off, and 86% had the right sign. So rev-vdW-DF2 missed our pass mark (0.2 eV and 25%, with differences under 50% off and 85% right in sign). RPBE met it. Trends between faces are barely tested. No measured case had a halogen, a precursor or a large ligand, or was on Mo or a silicide.", "In all 26 whole reactions that were checked against tabulated enthalpies (of metal halides, carbonyls and RuO₄), all four methods put the way from the gaseous precursor to the film too far uphill, by a mean 1.6 to 1.9 eV a molecule (47% to 57% of the mean size). Their spread doesn't show this error, and how it's shared among the steps is unknown.", "A random 162 steps were searched again on PET-MAD alone, about three times as hard and from another seed. In rev-vdW-DF2 its top was over 0.1 eV lower (about 14% of a typical barrier) in 24, and that much higher in 11. Only 10 of the lower ones were converged saddles that lead to the products, and those were at most 0.5 eV lower.", "As a test of the program alone, VASP made r²SCAN+rVV10 single points on the same structures for 1099 steps of smaller fragments without spin. Its barriers differed from our DFT code's by a mean 0.004 eV (0.6% of their mean size), and by at most 0.03."], "outcome": "The top is a saddle that was converged on DFT's forces, with a negative curvature along its mode. DFT relaxations from its two sides gave the structures before and after it. Those could stop at 0.05 eV/Å, so either may be a shelf and no true minimum.", "top_above_the_reactants_eV": {"rev-vdW-DF2": 0.93, "r²SCAN+rVV10": 1.09, "optB88-vdW": 0.76, "RPBE": 0.49, "range": "0.60 eV, 73% of their mean size (0.33 eV without RPBE)"}, "reaction_energy_eV": {"rev-vdW-DF2": 0.63, "r²SCAN+rVV10": 0.81, "optB88-vdW": 0.46, "RPBE": 0.09, "range": "0.72 eV, 145% of their mean size (0.35 eV without RPBE)", "signs": "agree"}, "rates": {"about": "By transition-state theory, at kT/h over the highest in free energy of the top and the two sides, with no tunnelling, diffusion or count of equivalent paths. Where two fragments meet, a constant is per site, and is to be multiplied by both coverages. The adsorbate's atoms vibrate harmonically on a rigid slab, with imaginary modes and those under 50 cm⁻¹ raised to that, which understates the entropy of what is loosely bound.", "°C": [200, 300, 400], "forward": {"rev-vdW-DF2_zero_point_change_to_the_top_eV": -0.01, "rev-vdW-DF2_prefactor_over_the_top_at_300_°C_per_s": "4.5e+13", "log10_rate_constant_per_s": {"rev-vdW-DF2": [3.8, 5.6, 6.8], "r²SCAN+rVV10": [2.1, 4.1, 5.6], "optB88-vdW": [5.7, 7.1, 8.1], "RPBE": [8.5, 9.4, 10.1], "range": [6.4, 5.3, 4.5], "range_without_RPBE": [3.6, 3.0, 2.5]}}, "backward": {"rev-vdW-DF2_zero_point_change_to_the_top_eV": 0.01, "rev-vdW-DF2_prefactor_over_the_top_at_300_°C_per_s": "4.6e+11", "log10_rate_constant_per_s": {"rev-vdW-DF2": [8.3, 8.9, 9.3], "r²SCAN+rVV10": [8.5, 9.1, 9.4], "optB88-vdW": [8.3, 8.9, 9.3], "RPBE": [7.3, 8.1, 8.6], "range": [1.2, 1.0, 0.8], "range_without_RPBE": [0.2, 0.2, 0.1]}}}, "in_rev-vdW-DF2": {"apart": {"Al(C2H5)3*": "Al to 2 Al and 1 Zr; C to 1 Al (×2)", "ZrI4*": "Zr to 4 Al and 1 Zr; I to 1 Al (×4)", "Al(C2H5)3I*": "I to 2 Al", "ZrI3*": "Zr to 5 Al; I to 1 Al (×3)"}, "along_the_path": {"before": {"eV_against_the_top_on_the_structures_mesh": -0.21, "parting_Zr23–I25_Å": 2.96, "forming_Al1–I25_Å": 3.27, "bonded": "Zr to 4 Al and 1 Zr; I to 1 Al (×4)"}, "top": {"eV_against_the_top_on_the_structures_mesh": 0.0, "parting_Zr23–I25_Å": 4.06, "forming_Al1–I25_Å": 2.83, "bonded": "Zr to 4 Al and 1 Zr; I to 1 Al (×4)"}, "after": {"eV_against_the_top_on_the_structures_mesh": -0.01, "parting_Zr23–I25_Å": 4.64, "forming_Al1–I25_Å": 2.8, "bonded": "Zr to 4 Al and 1 Zr; I to 1 Al (×4)"}}, "at_the_top": {"bonds_to_the_slab_Å": {"Zr23–Al(s)": [2.99, 3.06, 3.2, 3.24], "Zr23–Zr(s)": [3.0], "I24–Al(s)": [2.82], "I25–Al(s)": [2.81], "I26–Al(s)": [2.79], "I27–Al(s)": [2.87]}, "own_bonds_Å": {"Al1–C2": 1.98, "C2–C5": 1.54, "Al1–C9": 2.03, "C9–C12": 1.52, "Al1–C16": 1.98, "C16–C19": 1.54, "Zr23–I24": 2.89, "Al1–I25": 2.83, "Zr23–I26": 2.92, "Zr23–I27": 2.87}, "bader_charge_e": -1.42, "bader_charges_e": {"Al1": 2.22, "C2": -0.65, "C5": 0.03, "C9": -0.66, "C12": 0.02, "C16": -0.65, "C19": 0.04, "Zr23": 1.21, "I24": -0.59, "I25": -0.72, "I26": -0.62, "I27": -0.61}, "work_function_eV": {"clean": 4.21, "with_it": 4.42}, "d_band_centre_of_the_bonded_atoms_when_clean_eV": 1.24, "largest_move_of_a_slab_atom_Å": 0.15, "wavenumbers_cm-1": "17i 21 24 27 38 39 42 48 51 58 60 66 67 76 77 78 84 93 99 107 122 129 133 145 153 168 188 192 207 219 251 276 323 478 552 581 602 630 735 805 888 889 902 930 933 982 989 998 1027 1170 1173 1177 1210 1214 1350 1360 1362 1391 1392 1394 1411 1432 1445 1447 1455 1457 2753 2813 2882 2888 2896 2910 2912 2913 2936 2949 2961 2963 2972 2982 2997", "structure_Å": "Al1 0.00 0.00 3.90; C2 0.76 1.15 5.33; H3 -0.05 1.53 5.97; H4 1.37 0.51 5.98; C5 1.61 2.33 4.82; H6 2.45 1.99 4.19; H7 2.05 2.92 5.64; H8 1.01 3.02 4.20; C9 1.30 -0.31 2.37; H10 0.69 -0.95 1.70; H11 1.47 0.70 1.95; C12 2.59 -0.98 2.82; H13 3.07 -0.43 3.65; H14 2.41 -2.01 3.16; H15 3.37 -1.05 2.02; C16 -1.19 -1.54 4.26; H17 -1.70 -1.81 3.31; H18 -0.56 -2.42 4.50; C19 -2.22 -1.34 5.38; H20 -2.87 -0.46 5.18; H21 -1.73 -1.14 6.35; H22 -2.88 -2.21 5.52; Zr23 -5.61 1.78 1.51; I24 -4.91 -0.82 2.56; I25 -1.69 1.83 2.56; I26 -8.24 1.46 2.73; I27 -5.51 4.43 2.60; Zr(s) -6.01 1.72 -1.46; Al(s) -8.28 0.67 0.06; Al(s) -5.94 -0.83 -0.06; Al(s) -6.08 4.43 -0.21; Al(s) -3.57 2.94 -0.34; Al(s) -1.20 1.42 -0.17"}}, "notes": ["Whatever has over nine atoms other than H is in a wider cell than the rest. Each energy is taken against its own cell's clean slab."], "run_times": ["a search for a fragment's poses with the learned potential PET-MAD (162 atoms): 15,470 s on 16 vCPUs (AMD EPYC 9755).", "a search for a step's saddles with the learned potential PET-MAD (167 atoms): 13,386 s on 16 vCPUs (Intel Xeon 6975P-C).", "rev-vdW-DF2 search for a saddle and its ends in our DFT code, with the learned potential PET-MAD choosing the steps, 2 runs (167 atoms): 1,755 to 3,056 s each on 16 vCPUs (Intel Xeon 6975P-C).", "rev-vdW-DF2 relaxation of a slab in our DFT code (140 atoms): 65 s on 16 vCPUs (AMD EPYC).", "rev-vdW-DF2 single point on a slab in our DFT code, with a search for lower electronic states, 3 runs (140 to 167 atoms): 97 to 1,053 s each on 16 vCPUs (AMD EPYC 9755, Intel Xeon).", "r²SCAN+rVV10 single point on a slab in our DFT code, with a search for lower electronic states, 2 runs (140 to 167 atoms): 175 to 399 s each on 16 vCPUs (AMD EPYC, AMD EPYC 9755).", "optB88-vdW single point on a slab in our DFT code, with a search for lower electronic states, 2 runs (140 to 167 atoms): 56 to 171 s each on 16 vCPUs (AMD EPYC, AMD EPYC 9755).", "RPBE single point on a slab in our DFT code, with a search for lower electronic states, 2 runs (140 to 167 atoms): 41 to 129 s each on 16 vCPUs (AMD EPYC, AMD EPYC 9755).", "searches for saddles and their ends with a learned potential, and not DFT (167 atoms): 48 s on one shared H100.", "rev-vdW-DF2 force constants of an adsorbate by finite differences in our DFT code, 5 runs (167 atoms): 1,876 to 3,330 s each on 16 vCPUs (AMD EPYC 9755, Intel Xeon 6975P-C)."]}